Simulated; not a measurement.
{"formula": "CaAgTi(PO4)3", "space_group": "R3c", "property": "Bader charges", "method": {"name": "r²SCAN, with Bader's analysis of the density", "program": "our DFT code", "known_error": "In our tests on over 100 crystals, our DFT code's and VASP's mean charges of an element differed by 0.01 e in the median, and by about 0.3 e at most, in perchlorates, where our DFT code's match a calculation with all the electrons."}, "notes": ["Sites are numbered by element in the order of the structure's list, and are given only where an element's atoms differ by 0.05 e or more.", "A Bader charge is not an oxidation state: in a salt it's usually smaller, and in an alloy it also counts how the atoms share the space.", "Our own script averages the atoms' charges, and gives any maximum of the density on a bond between two like atoms of a non-metal or metalloid to those atoms.", "The remaining notes are on the crystal's structure and ground state.", "r²SCAN can choose the wrong magnetic order, or give one to a crystal that really has none."], "caution": "The crystal's structure or ground state is in some doubt; see the notes after the results.", "values": {"mean_charges_e": {"Ag": 1.44, "Ca": 1.7, "Ti": 2.45, "P": 3.88, "O": -1.44}, "charges_of_unlike_sites_e": {"O1": -1.43, "O2": -1.43, "O3": -1.39, "O4": -1.5}, "mean_basin_volumes_Å3": {"Ag": 12.6, "Ca": 13.2, "Ti": 7.1, "P": 2.9, "O": 16.0}}, "structure": {"cell": {"a": 8.716, "c": 21.679}, "sites": [["Ag", "6a", 0, 0, 0.0012], ["Ca", "6a", 0, 0, 0.1462], ["Ti", "6a", 0, 0, 0.2978], ["P", "18b", 0.008, 0.2993, 0.4007], ["O", "18b", 0.0005, 0.1854, 0.0665], ["O", "18b", 0.0138, 0.1918, 0.3444], ["O", "18b", 0.1281, 0.444, 0.1284], ["O", "18b", 0.1841, 0.4786, 0.3996]], "relaxed_in": "r²SCAN", "starting_structure": "a calculated one from the Materials Project"}, "ground_state": {"method": "r²SCAN", "program": "our DFT code", "energy_above_hull_meV_per_atom": 100, "magnetic_order": "antiferromagnetic", "kind_of_order_is_decided_in_this_method": false}, "notes_on_the_results": {"notes": ["The remaining notes are on the crystal's structure and ground state.", "The magnetic order is undecided, since the states that were compared may fill their orbitals differently.", "Without a U, the gap in r²SCAN of a compound with moments on an open d shell can be several times too narrow."]}, "run_times": {"this_property": ["Our DFT code, r²SCAN single point with Bader charges (36 atoms, 96 k-points, spin-polarised): 4.0 min on 16 vCPUs (AMD EPYC)."]}}